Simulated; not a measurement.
{"formula": "Sc2S3", "space_group": "Fddd", "property": "spin–orbit splittings at the band edges", "method": {"name": "r²SCAN with spin–orbit coupling", "program": "dft", "known_error": "In our tests on 11 semiconductors with no atom heavier than tellurium, r²SCAN's split-off energies were typically 5% under the measured ones (in Carrier and Wei, arXiv:cond-mat/0403409), while its gaps are usually too narrow, and its spin splittings have had only one test against measurement (Sakano et al., arXiv:1205.3005)."}, "notes": ["The bands, and so the gap, were made self-consistent with spin–orbit coupling, with no atom moved.", "The crystal has an inversion, which with time reversal keeps every level twofold, so no band's spins are split.", "Coordinates of k are in the reciprocal axes of the conventional cell.", "The remaining notes are on the crystal's structure and ground state.", "The gap in r²SCAN is typically 20 to 30% too narrow, by our tests."], "structure": {"origin_choice": 2, "cell": {"a": 7.413, "b": 10.42, "c": 22.12}, "sites": [["Sc", "16g", 0.125, 0.125, 0.0414], ["Sc", "16g", 0.125, 0.125, 0.3774], ["S", "16e", 0.3653, 0.125, 0.125], ["S", "32h", 0.1166, 0.3702, 0.2056]], "relaxed_in": "r²SCAN", "starting_structure": "a calculated one from the Materials Project"}, "values": {"r²SCAN_gap_without_the_coupling_eV": 1.38, "r²SCAN_gap_with_the_coupling_eV": 1.35, "valence_top_at": "Γ", "conduction_bottom_at": "zone-boundary point k = (0, 1, 0)", "valence_split_off_energy_eV": 0.098, "valence_spin_splitting_meV": 0, "valence_spin_splitting_coefficient_α_eV_Å": 0, "conduction_spin_splitting_meV": 0, "conduction_spin_splitting_coefficient_α_eV_Å": 0}, "measured": ["Measured: band gap 2.8 eV.", "Measured: band gap 2.78 eV."], "ground_state": {"method": "r²SCAN", "program": "dft", "energy_above_hull_meV_per_atom": 0, "magnetic_order": "none"}, "notes_on_the_results": {"notes": ["Without the coupling, the valence edge at Γ has three levels within 15 meV. With it, the second pair of levels there lies 7.9 meV lower than the first, and the third 102 meV lower. That fits one threefold level which the crystal field has split, with a split-off energy of 98 meV, though the levels' orbitals weren't examined.", "Without the coupling, the conduction edge isn't a threefold level that lies clear of the other bands, so it gets no split-off energy."]}, "run_times": {"this_property": ["r²SCAN+SOC single point with band energies (20 atoms, 24 k-points, with a search for the band edges): 6.5 min on 16 vCPUs (Intel Xeon)."]}}